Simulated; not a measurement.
{"material": "Al₀.₇₅Ga₀.₂₅As/Ge on Cd₀.₁₈₇₅Mg₀.₈₁₂₅S(110)", "family": "junctions between semiconductors of different families", "design": {"substrate": "Cd0.1875Mg0.8125S", "face": "110", "first": "Al0.75Ga0.25As", "second": "Ge"}, "junction": "Al₀.₇₅Ga₀.₂₅As/Ge on Cd₀.₁₈₇₅Mg₀.₈₁₂₅S(110)", "substrate": "Cd0.1875Mg0.8125S", "face": "110", "method": "VASP. Each layer is strained to the substrate's lattice and relaxed in r²SCAN+rVV10. Its band edges are HSE06's, plus the shift that spin–orbit coupling gives the valence edge in r²SCAN. A superlattice of the two, relaxed in r²SCAN, lines them up. An alloy's conduction edge is the centre of its lowest unfolded valley. Its valence edge comes from the centre of its cell's three top levels, split again by the standard three-band formula, with its parents' calculated splitting under this strain and the cell's own strength of spin–orbit coupling.", "check_against_measurements": {"summary": "Against 14 measured junctions between families, the barrier for holes missed by 0.38 eV on average and by up to 0.75. Ten have germanium or its tin alloy as one side, six of them from one laboratory, and all ten steps came out too large in size. Only two join a III–V to a II–VI, and both came out about 0.2 eV too small. The other two, with silicon and copper chloride, came out 0.6 eV too small, and silicon-rich layers were left out of these rules after that was seen. Ten were measured on (001), where the offset depends on the interface's make-up, and all were calculated on (110). Barriers for electrons missed by 0.34 on average, their changes were no better than predicting none, and the gaps weren't scored.", "properties": {"barrier for holes": {"bar": "missed, with values 0.38 eV off on average against a bar of 0.34, though its error in a change is 0.17 where predicting no change has 0.49", "least_change_taken_as_resolved": "0.65 eV"}}, "failed": {"barrier for electrons": "an error in a change of 0.34 eV, against a bar of 0.17 and 0.33 for predicting no change"}}, "limits": "The atoms are at rest and the interfaces abrupt. Each layer is taken as coherent and uniform, whether or not it could be grown so. This method's gaps are mostly too small, by up to about 0.3 eV in cubic III–V compounds, 0.5 in cubic II–VI ones and 0.9 in ZnO, so it can close a narrow gap that is really open. Real interfaces between families mix and dope each other, which is left out. Against the centre of the top levels in cells of 256 atoms, in r²SCAN without spin–orbit coupling, an alloy's valence edge was mostly within 0.04 eV, but up to 0.12 too low in alloys of very unlike anions, whose highest, partly localised level lay up to 0.18 above it. The small cell also mixes the valleys, so the conduction edge can lie 0.3 eV above the cell's lowest level, and is then uncertain by about 0.1.", "definition": "A barrier is the step in energy that a carrier meets in passing from the first layer into the second, as the mean of the superlattice's two interfaces. For electrons it is the second layer's conduction edge less the first's, and for holes the first layer's valence edge less the second's.", "barriers_eV": {"HSE06": {"electrons": -0.262, "holes": -1.106}, "HSE06 with spin–orbit coupling": {"electrons": -0.262, "holes": -1.099}}, "alignment_as_calculated": "of type I, with both carriers in the second layer, though its smaller barrier is near enough to zero for the method's error to change the type", "first_layer": {"material": "Al0.75Ga0.25As", "cell": "one special quasirandom structure of 32 atoms", "unstrained_a_by_Vegards_law_A": 5.662, "mean_strain_in_plane_percent": 0.44, "strain_along_growth_axis_percent": -0.23, "mean_tensile_stress_in_plane_GPa": 0.7, "mean_bond_lengths_A": {"Al–As": 2.456, "Ga–As": 2.459}, "band_gap_eV": {"HSE06": 2.048, "HSE06 with spin–orbit coupling": 1.964}, "HSE06_valleys_above_conduction_edge_eV": {"X": [0.0, 0.0, 0.01], "Δ": [0.1, 0.1, 0.12], "Γ": [0.32], "L": [0.43, 0.43, 0.5, 0.49]}, "splitting_of_top_two_valence_bands_from_its_parents_under_this_strain_eV": 0.035, "small_cells_own_highest_level_above_the_valence_edge_eV": 0.0, "structure_before_relaxing": {"cell_A": [[8.043, 0.0, 0.0], [0.0, 11.374, 0.0], [0.0, 0.0, 7.986]], "symbols": ["Al", "As", "Al", "As", "Al", "As", "Al", "As", "Al", "As", "Al", "As", "Ga", "As", "Ga", "As", "Al", "As", "Al", "As", "Ga", "As", "Al", "As", "Al", "As", "Al", "As", "Ga", "As", "Al", "As"], "positions_A": [[0.0, 0.0, 0.998], [0.0, 1.422, 2.995], [2.011, 2.844, 2.995], [2.011, 4.265, 0.998], [0.0, 0.0, 4.991], [0.0, 1.422, 6.988], [2.011, 2.844, 6.988], [2.011, 4.265, 4.991], [0.0, 5.687, 0.998], [0.0, 7.109, 2.995], [2.011, 8.53, 2.995], [2.011, 9.952, 0.998], [0.0, 5.687, 4.991], [0.0, 7.109, 6.988], [2.011, 8.53, 6.988], [2.011, 9.952, 4.991], [4.021, 0.0, 0.998], [4.021, 1.422, 2.995], [6.032, 2.844, 2.995], [6.032, 4.265, 0.998], [4.021, 0.0, 4.991], [4.021, 1.422, 6.988], [6.032, 2.844, 6.988], [6.032, 4.265, 4.991], [4.021, 5.687, 0.998], [4.021, 7.109, 2.995], [6.032, 8.53, 2.995], [6.032, 9.952, 0.998], [4.021, 5.687, 4.991], [4.021, 7.109, 6.988], [6.032, 8.53, 6.988], [6.032, 9.952, 4.991]]}, "structure_after_relaxing": {"cell_A": [[8.043, 0.0, 0.0], [0.0, 11.374, 0.0], [0.0, 0.0, 7.989]], "symbols": ["Al", "As", "Al", "As", "Al", "As", "Al", "As", "Al", "As", "Al", "As", "Ga", "As", "Ga", "As", "Al", "As", "Al", "As", "Ga", "As", "Al", "As", "Al", "As", "Al", "As", "Ga", "As", "Al", "As"], "positions_A": [[-0.0, -0.004, 0.997], [0.001, 1.425, 2.996], [2.011, 2.841, 2.996], [2.012, 4.266, 0.999], [-0.001, 0.002, 4.995], [-0.0, 1.427, 6.99], [2.01, 2.842, 6.99], [2.011, 4.266, 4.993], [0.002, 5.682, 1.0], [-0.0, 7.114, 2.994], [2.013, 8.523, 2.998], [2.01, 9.953, 1.001], [0.002, 5.687, 4.994], [-0.003, 7.113, 6.992], [2.012, 8.526, 6.985], [2.007, 9.956, 4.989], [4.021, -0.008, 0.997], [4.021, 1.425, 2.993], [6.032, 2.842, 2.996], [6.031, 4.268, 0.998], [4.02, -0.003, 4.995], [4.021, 1.427, 6.993], [6.032, 2.842, 6.99], [6.032, 4.267, 4.993], [4.019, 5.682, 0.999], [4.022, 7.112, 2.993], [6.031, 8.527, 2.998], [6.032, 9.952, 0.999], [4.02, 5.687, 4.993], [4.024, 7.111, 6.993], [6.03, 8.531, 6.986], [6.035, 9.956, 4.992]]}}, "second_layer": {"material": "Ge", "cell": "four atoms", "unstrained_a_by_Vegards_law_A": 5.65, "mean_strain_in_plane_percent": 0.65, "strain_along_growth_axis_percent": -0.22, "mean_tensile_stress_in_plane_GPa": 1.1, "mean_bond_lengths_A": {"Ge–Ge": 2.455}, "band_gap_eV": {"HSE06": 0.68, "HSE06 with spin–orbit coupling": 0.604}, "HSE06_valleys_above_conduction_edge_eV": {"L": [-0.0, -0.0, 0.09, 0.09], "Γ": [0.05], "Δ": [0.32, 0.32, 0.36], "X": [0.52, 0.52, 0.49]}, "r2SCAN_splitting_of_top_two_valence_bands_eV": 0.048, "structure_before_relaxing": {"cell_A": [[4.021, 0.0, 0.0], [0.0, 5.687, 0.0], [0.0, 0.0, 3.98]], "symbols": ["Ge", "Ge", "Ge", "Ge"], "positions_A": [[0.0, 0.0, 0.995], [0.0, 1.422, 2.985], [2.011, 2.844, 2.985], [2.011, 4.265, 0.995]]}, "structure_after_relaxing": {"cell_A": [[4.021, 0.0, 0.0], [0.0, 5.687, 0.0], [0.0, 0.0, 3.986]], "symbols": ["Ge", "Ge", "Ge", "Ge"], "positions_A": [[0.0, -0.003, 0.997], [-0.0, 1.424, 2.99], [2.011, 2.841, 2.99], [2.011, 4.268, 0.997]]}}, "superlattice_before_relaxing": {"cell_A": [[8.043, 0.0, 0.0], [0.0, 11.374, 0.0], [0.0, 0.0, 31.922]], "symbols": ["Al", "As", "Al", "As", "Al", "As", "Al", "As", "Al", "As", "Al", "As", "Ga", "As", "Ga", "As", "Al", "As", "Al", "As", "Ga", "As", "Al", "As", "Al", "As", "Al", "As", "Ga", "As", "Al", "As", "Al", "As", "Al", "As", "Al", "As", "Al", "As", "Al", "As", "Al", "As", "Ga", "As", "Ga", "As", "Al", "As", "Al", "As", "Ga", "As", "Al", "As", "Al", "As", "Al", "As", "Ga", "As", "Al", "As", "Ge", "Ge", "Ge", "Ge", "Ge", "Ge", "Ge", "Ge", "Ge", "Ge", "Ge", "Ge", "Ge", "Ge", "Ge", "Ge", "Ge", "Ge", "Ge", "Ge", "Ge", "Ge", "Ge", "Ge", "Ge", "Ge", "Ge", "Ge", "Ge", "Ge", "Ge", "Ge", "Ge", "Ge", "Ge", "Ge", "Ge", "Ge", "Ge", "Ge", "Ge", "Ge", "Ge", "Ge", "Ge", "Ge", "Ge", "Ge", "Ge", "Ge", "Ge", "Ge", "Ge", "Ge", "Ge", "Ge", "Ge", "Ge", "Ge", "Ge", "Ge", "Ge", "Ge", "Ge"], "positions_A": [[8.043, 11.37, 0.997], [0.001, 1.425, 2.996], [2.011, 2.841, 2.996], [2.012, 4.266, 0.999], [8.042, 0.002, 4.995], [8.043, 1.427, 6.99], [2.01, 2.842, 6.99], [2.011, 4.266, 4.993], [0.002, 5.682, 1.0], [8.043, 7.114, 2.994], [2.013, 8.523, 2.998], [2.01, 9.953, 1.001], [0.002, 5.687, 4.994], [8.04, 7.113, 6.992], [2.012, 8.526, 6.985], [2.007, 9.956, 4.989], [4.021, 11.366, 0.997], [4.021, 1.425, 2.993], [6.032, 2.842, 2.996], [6.031, 4.268, 0.998], [4.02, 11.371, 4.995], [4.021, 1.427, 6.993], [6.032, 2.842, 6.99], [6.032, 4.267, 4.993], [4.019, 5.682, 0.999], [4.022, 7.112, 2.993], [6.031, 8.527, 2.998], [6.032, 9.952, 0.999], [4.02, 5.687, 4.993], [4.024, 7.111, 6.993], [6.03, 8.531, 6.986], [6.035, 9.956, 4.992], [8.043, 11.37, 8.986], [0.001, 1.425, 10.985], [2.011, 2.841, 10.985], [2.012, 4.266, 8.988], [8.042, 0.002, 12.984], [8.043, 1.427, 14.979], [2.01, 2.842, 14.979], [2.011, 4.266, 12.982], [0.002, 5.682, 8.988], [8.043, 7.114, 10.983], [2.013, 8.523, 10.986], [2.01, 9.953, 8.989], [0.002, 5.687, 12.982], [8.04, 7.113, 14.981], [2.012, 8.526, 14.974], [2.007, 9.956, 12.978], [4.021, 11.366, 8.986], [4.021, 1.425, 10.982], [6.032, 2.842, 10.984], [6.031, 4.268, 8.986], [4.02, 11.371, 12.983], [4.021, 1.427, 14.981], [6.032, 2.842, 14.978], [6.032, 4.267, 12.982], [4.019, 5.682, 8.988], [4.022, 7.112, 10.982], [6.031, 8.527, 10.987], [6.032, 9.952, 8.987], [4.02, 5.687, 12.982], [4.024, 7.111, 14.981], [6.03, 8.531, 14.975], [6.035, 9.956, 12.98], [0.0, 11.371, 16.974], [0.0, 1.424, 18.967], [2.011, 2.841, 18.967], [2.011, 4.268, 16.974], [0.0, 11.371, 20.96], [0.0, 1.424, 22.953], [2.011, 2.841, 22.953], [2.011, 4.268, 20.96], [0.0, 11.371, 24.946], [0.0, 1.424, 26.939], [2.011, 2.841, 26.939], [2.011, 4.268, 24.946], [0.0, 11.371, 28.932], [0.0, 1.424, 30.925], [2.011, 2.841, 30.925], [2.011, 4.268, 28.932], [0.0, 5.684, 16.974], [0.0, 7.111, 18.967], [2.011, 8.528, 18.967], [2.011, 9.955, 16.974], [0.0, 5.684, 20.96], [0.0, 7.111, 22.953], [2.011, 8.528, 22.953], [2.011, 9.955, 20.96], [0.0, 5.684, 24.946], [0.0, 7.111, 26.939], [2.011, 8.528, 26.939], [2.011, 9.955, 24.946], [0.0, 5.684, 28.932], [0.0, 7.111, 30.925], [2.011, 8.528, 30.925], [2.011, 9.955, 28.932], [4.021, 11.371, 16.974], [4.021, 1.424, 18.967], [6.032, 2.841, 18.967], [6.032, 4.268, 16.974], [4.021, 11.371, 20.96], [4.021, 1.424, 22.953], [6.032, 2.841, 22.953], [6.032, 4.268, 20.96], [4.021, 11.371, 24.946], [4.021, 1.424, 26.939], [6.032, 2.841, 26.939], [6.032, 4.268, 24.946], [4.021, 11.371, 28.932], [4.021, 1.424, 30.925], [6.032, 2.841, 30.925], [6.032, 4.268, 28.932], [4.021, 5.684, 16.974], [4.021, 7.111, 18.967], [6.032, 8.528, 18.967], [6.032, 9.955, 16.974], [4.021, 5.684, 20.96], [4.021, 7.111, 22.953], [6.032, 8.528, 22.953], [6.032, 9.955, 20.96], [4.021, 5.684, 24.946], [4.021, 7.111, 26.939], [6.032, 8.528, 26.939], [6.032, 9.955, 24.946], [4.021, 5.684, 28.932], [4.021, 7.111, 30.925], [6.032, 8.528, 30.925], [6.032, 9.955, 28.932]]}, "superlattice_after_relaxing": {"cell_A": [[8.043, 0.0, 0.0], [0.0, 11.374, 0.0], [0.0, 0.0, 31.922]], "symbols": ["Al", "As", "Al", "As", "Al", "As", "Al", "As", "Al", "As", "Al", "As", "Ga", "As", "Ga", "As", "Al", "As", "Al", "As", "Ga", "As", "Al", "As", "Al", "As", "Al", "As", "Ga", "As", "Al", "As", "Al", "As", "Al", "As", "Al", "As", "Al", "As", "Al", "As", "Al", "As", "Ga", "As", "Ga", "As", "Al", "As", "Al", "As", "Ga", "As", "Al", "As", "Al", "As", "Al", "As", "Ga", "As", "Al", "As", "Ge", "Ge", "Ge", "Ge", "Ge", "Ge", "Ge", "Ge", "Ge", "Ge", "Ge", "Ge", "Ge", "Ge", "Ge", "Ge", "Ge", "Ge", "Ge", "Ge", "Ge", "Ge", "Ge", "Ge", "Ge", "Ge", "Ge", "Ge", "Ge", "Ge", "Ge", "Ge", "Ge", "Ge", "Ge", "Ge", "Ge", "Ge", "Ge", "Ge", "Ge", "Ge", "Ge", "Ge", "Ge", "Ge", "Ge", "Ge", "Ge", "Ge", "Ge", "Ge", "Ge", "Ge", "Ge", "Ge", "Ge", "Ge", "Ge", "Ge", "Ge", "Ge", "Ge", "Ge"], "positions_A": [[8.043, 11.329, 1.004], [0.001, 1.345, 3.027], [2.011, 2.753, 3.003], [2.011, 4.212, 1.021], [8.042, -0.077, 5.015], [8.043, 1.352, 7.003], [2.01, 2.765, 6.987], [2.011, 4.19, 4.993], [0.0, 5.64, 1.004], [8.043, 7.032, 3.024], [2.013, 8.435, 3.008], [2.011, 9.899, 1.025], [0.001, 5.61, 5.016], [8.039, 7.039, 7.007], [2.012, 8.451, 6.988], [2.007, 9.88, 4.992], [4.022, 11.326, 1.004], [4.021, 1.344, 3.023], [6.032, 2.753, 3.004], [6.032, 4.212, 1.022], [4.02, 11.294, 5.016], [4.021, 1.354, 7.006], [6.033, 2.766, 6.988], [6.032, 4.191, 4.993], [4.022, 5.64, 1.003], [4.022, 7.029, 3.022], [6.031, 8.437, 3.007], [6.033, 9.899, 1.024], [4.02, 5.61, 5.016], [4.025, 7.039, 7.008], [6.031, 8.457, 6.985], [6.035, 9.88, 4.991], [8.043, 11.295, 8.992], [0.001, 1.351, 10.987], [2.011, 2.763, 10.966], [2.011, 4.193, 8.978], [8.043, -0.089, 12.974], [8.042, 1.373, 14.951], [2.009, 2.801, 14.975], [2.011, 4.184, 12.953], [0.002, 5.606, 8.995], [8.043, 7.039, 10.986], [2.013, 8.446, 10.974], [2.01, 9.88, 8.985], [0.003, 5.602, 12.98], [8.047, 7.066, 14.956], [2.012, 8.507, 15.002], [2.007, 9.872, 12.956], [4.021, 11.291, 8.991], [4.021, 1.352, 10.983], [6.032, 2.765, 10.966], [6.031, 4.195, 8.977], [4.019, 11.282, 12.976], [4.022, 1.375, 14.952], [6.033, 2.802, 14.974], [6.032, 4.188, 12.954], [4.02, 5.606, 8.994], [4.022, 7.037, 10.984], [6.031, 8.448, 10.969], [6.032, 9.88, 8.979], [4.019, 5.602, 12.98], [4.016, 7.065, 14.957], [6.03, 8.486, 14.971], [6.035, 9.874, 12.952], [-0.004, 11.392, 17.014], [0.001, 1.521, 18.957], [2.011, 2.939, 18.969], [2.012, 4.294, 16.934], [-0.0, 11.453, 20.947], [0.0, 1.505, 22.943], [2.011, 2.921, 22.958], [2.01, 4.349, 20.967], [0.0, 11.451, 24.937], [0.0, 1.506, 26.928], [2.011, 2.923, 26.948], [2.011, 4.349, 24.952], [0.0, 11.469, 28.926], [0.0, 1.448, 30.964], [2.011, 2.859, 30.877], [2.011, 4.365, 28.938], [0.001, 5.706, 17.012], [-0.002, 7.206, 18.956], [2.01, 8.618, 18.972], [2.011, 9.984, 16.944], [-0.001, 5.765, 20.946], [-0.0, 7.191, 22.943], [2.011, 8.607, 22.957], [2.01, 10.037, 20.966], [-0.0, 5.765, 24.937], [-0.0, 7.193, 26.929], [2.011, 8.609, 26.948], [2.011, 10.035, 24.951], [0.0, 5.782, 28.928], [0.0, 7.136, 30.966], [2.011, 8.548, 30.878], [2.011, 10.052, 28.938], [4.025, 11.392, 17.012], [4.02, 1.521, 18.956], [6.032, 2.937, 18.966], [6.031, 4.296, 16.932], [4.021, 11.453, 20.947], [4.021, 1.505, 22.943], [6.032, 2.921, 22.957], [6.032, 4.347, 20.965], [4.021, 11.451, 24.937], [4.021, 1.506, 26.929], [6.032, 2.923, 26.948], [6.032, 4.348, 24.951], [4.021, 11.469, 28.927], [4.021, 1.449, 30.965], [6.032, 2.859, 30.877], [6.032, 4.365, 28.938], [4.02, 5.707, 17.014], [4.023, 7.207, 18.956], [6.032, 8.625, 18.971], [6.031, 9.976, 16.933], [4.022, 5.764, 20.947], [4.022, 7.191, 22.943], [6.032, 8.608, 22.958], [6.032, 10.037, 20.967], [4.021, 5.765, 24.937], [4.021, 7.193, 26.929], [6.032, 8.61, 26.948], [6.032, 10.035, 24.952], [4.021, 5.782, 28.927], [4.021, 7.137, 30.965], [6.032, 8.548, 30.878], [6.032, 10.052, 28.938]]}, "run_times": ["r²SCAN+rVV10 relaxation of a strained layer in VASP, 2 runs (4 to 32 atoms): 105 to 922 s each on 16 vCPUs (AMD EPYC).", "r²SCAN and HSE06 levels of a strained layer in VASP, 2 runs (4 to 32 atoms): 442 to 525 s each on 16 vCPUs (AMD EPYC).", "r²SCAN levels of a strained layer, without and with spin–orbit coupling, in VASP, 2 runs (4 to 32 atoms): 99 to 521 s each on 16 vCPUs (AMD EPYC, Intel Xeon).", "r²SCAN relaxation of the superlattice in VASP (128 atoms): 1,498 s on 60 vCPUs (AMD EPYC)."]}